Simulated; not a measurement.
{"formula": "Ce6PuO12", "space_group": "R-3", "property": "relaxed structure and formation energy", "method": {"name": "r²SCAN+U (U = 1 eV on Ce and 1 eV on Pu)", "program": "dft", "known_error": "On 18 oxides and halides of Np and Pu in our tests, each left out of the fit of its elements' energies, it missed measured formation enthalpies by 0.04 eV per atom on average, but, partly against estimated enthalpies, it put some halides 0.05 to 0.27 too low."}, "notes": ["A learned potential took the relaxation's first steps, and DFT finished it. No distortion of lower symmetry was looked for, except any that an order of spins or orbitals brings, so the crystal may be unstable against one.", "The values with spin–orbit coupling rest on a further run, with no atom moved and the spins started along c. All the others leave it out.", "The hull is built from a list of measured and predicted phases of these elements, in the same method. Most of those were relaxed by a learned potential and then loosely by DFT, which in a few left the potential's cell as it was.", "The energies of the metals with a U, and of O₂, F₂ and Cl₂, each have a shift that is fitted to measured formation enthalpies.", "The density takes Pu's mass number as 244.", "The states at the Fermi level are averaged over about 0.1 eV.", "A label such as O1 counts that element's sites, in the structure's order.", "The formation energy is relative to Ce's fitted energy, Pu's fitted energy and O₂'s fitted energy.", "Our list of phases has no other structure of this formula, so none was compared.", "The moments on plutonium are the spins alone, without the orbital moment, which opposes the spin and is usually as large or larger. The real moments on plutonium, and their order, may be quite different, or they may vanish.", "Plutonium has no stable isotope, so this crystal is radioactive.", "The electrons with a U may settle in several states, and this is the lowest that a search found in this cell. The moment on Ce is the spin alone, without the orbital moment, which opposes the spin and is usually larger.", "The formation energy isn't corrected for spin–orbit coupling.", "r²SCAN+U can choose the wrong magnetic order, or give one to a crystal that really has none."], "caution": "Some of these results are doubtful; see the notes after them.", "structure": {"cell": {"a": 10.344, "c": 9.611}, "sites": [["Ce", "18f", 0.0466, 0.2549, 0.6529], ["Pu", "3a", 0, 0, 0], ["O", "18f", 0.035, 0.2209, 0.3982], ["O", "18f", 0.0384, 0.2095, 0.8946]], "relaxed_in": "r²SCAN+U (U = 1 eV on Ce and 1 eV on Pu)", "before_relaxation": {"source": "a calculated one from the Alexandria database", "space_group": "R-3", "cell": {"a": 10.325, "c": 9.593}, "sites": [["Ce", "18f", 0.0477, 0.2559, 0.6539], ["Pu", "3a", 0, 0, 0], ["O", "18f", 0.0352, 0.2207, 0.3983], ["O", "18f", 0.0376, 0.2129, 0.8937]]}}, "values": {"formation_energy_eV_per_atom": -3.789, "energy_above_hull_meV_per_atom": 0, "band_gap_eV": 0.0, "states_at_fermi_level_per_eV_per_atom": 1.36, "unenhanced_sommerfeld_coefficient_mJ_per_K2_per_mol_of_atoms": 3.21, "density_g_per_cm3": 7.14, "volume_Å3_per_atom": 15.62, "magnetic_order": "ferromagnetic", "kind_of_order_is_decided_in_this_method": false, "net_moment_μB_per_formula_unit": 8.0, "band_gap_with_spin_orbit_eV": 0.0, "states_at_fermi_level_with_spin_orbit_per_eV_per_atom": 1.36, "dimensions_of_bonding": 3, "is_polar": false, "nearest_neighbours_Å": {"Pu–O": 2.24, "Ce–O": 2.3}, "neighbours": {"Ce": "7 O at 2.30 to 2.63 Å", "Pu": "6 O at 2.24 Å [PuO₆ octahedron, angles 79 to 101°]", "O1": "4 Ce (1 at 2.30, 2 at 2.39 and 1 at 2.47 Å)", "O2": "1 Pu at 2.24 Å and 3 Ce (1 at 2.36, 1 at 2.37 and 1 at 2.63 Å)"}, "shortest_distances_of_other_pairs_Å": {"Ce–Ce": 3.76, "Ce–Pu": 3.78}, "lowest_mixture_of_other_formulas": [{"formula": "Ce7O12", "space_group": "R-3", "share_of_atoms": 0.667, "formation_energy_eV_per_atom": -3.819, "structure_is_from": "the Materials Project"}, {"formula": "Ce4Pu3O12", "space_group": "P-1", "share_of_atoms": 0.333, "formation_energy_eV_per_atom": -3.714, "structure_is_by_analogy": true}], "energy_above_that_mixture_meV_per_atom": -6}, "notes_on_the_results": {"notes": ["One compound that might be among its lowest competing phases, Ce₁₆O₂₇ (from the Materials Project, space group P1, with 86 atoms in its primitive cell), went uncalculated, so the energy above the hull may be too low.", "Through its 7 O, Ce shares edges with 8 Ce and 1 Pu, and corners with 2 Ce and 1 Pu. Through its 6 O, Pu shares edges with 6 Ce, and corners with 6 Ce.", "The relaxed crystal is itself among the listed phases, one from Alexandria.", "The magnetic order is undecided, since the lowest states are too close to rank with confidence.", "Occupations of the f shells' natural orbitals, out of 1 for each spin, with U = 1 eV on Ce and 1 eV on Pu: Ce, majority 0.66, 0.07, 0.04, 0.03, 0.02 × 3 and minority 0.06, 0.03, 0.02 × 4, 0.01; Pu, majority 0.99 × 4, 0.20, 0.13 × 2 and minority 0.15, 0.10 × 2, 0.05, 0.04 × 2, 0.00. These 5f orbitals are found without spin–orbit coupling, which would mix them, so the real states are combinations of them.", "Any gap is under 0.05 eV. Its Fermi level lies less than 0.1 eV below a gap of about 0.6 eV, with 2 holes between them for every 19 atoms.", "The crystal comes out as a metal with its U, which suits insulators: a U favours moments, and an order of charges or orbitals that would open a gap can be missed."]}, "run_times": {"relaxation_and_ground_state": ["The learned potential PET-OMat, first guess at the structure, which DFT may not use (19 atoms): 8 s on 4 vCPUs (Intel Xeon).", "r²SCAN+U single point, 5 runs (19 atoms, spin-polarised): from 24 s (3×3×3 k-mesh, light settings) to 2.5 min (54 k-points) on 4 vCPUs, summing to 6.6 min.", "r²SCAN+U single point, 22 runs (spin-polarised): from 15 s to 15 min (both of those: 19 atoms, 81 k-points, light settings) on 16 vCPUs, summing to 72 min.", "r²SCAN+U search for the lowest filling of the orbitals, 2 runs (19 atoms, 3×3×3 k-mesh, spin-polarised, light settings): 61 s to 1.7 min each on 4 vCPUs.", "r²SCAN+U relaxation (19 atoms, 162 k-points, spin-polarised, 8 steps): 6.7 min on 16 vCPUs (Intel Xeon).", "r²SCAN+U single point with band energies, 2 runs (19 atoms, 320 k-points, spin-polarised): 2.2 min (bands at 41 k-points) and 2.8 min (bands at 138 k-points) on 16 vCPUs (Intel Xeon).", "r²SCAN+U single point with density of states (19 atoms, 81 k-points, 648-point k-mesh for the density of states, spin-polarised): 92 s on 16 vCPUs (Intel Xeon).", "r²SCAN+U+SOC single point with density of states (19 atoms, 81 k-points, 648-point k-mesh for the density of states): 14 min on 16 vCPUs (Intel Xeon).", "Together these used 27 vCPU-hours."]}}